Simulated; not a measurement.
{"series": "Decomposition of MoO(L) in the gas", "what_changes": "the ligand L", "about": "These values are gathered from the members' own records, and the series may have further members that aren't given here. A pair of members is compared in the methods that have both. The methods disagree on it if two put it in opposite orders, each by more than any stated margin, and it's otherwise too close to tell if one is within that margin. Signs are counted likewise. A percentage is null where the mean size is within the margin. Agreement between methods doesn't show that they're right.", "quantities": [{"quantity": "log10 of the forward rate per second of the first step of decomposition, or of a ceiling on it, at 300 °C", "methods_and_checks": ["Single points in Gaussian bases in the DFT code, on PBE0-D3(BJ) structures, for the single steps that a search with the learned potential OrbMol-v2 found likeliest. Saddles have transition-state theory's rates, and bonds that break without one a ceiling, from rejoining at every collision. The rates are for 10 Pa of the vapour in 100 Pa of N2, and are forward ones alone, so less is lost where the products rejoin. Surfaces, chains and routes of several steps aren't counted, and can be far faster. Against 5 measured rates of silanes' and aluminium alkyls' eliminations at high pressure, the rates were off by a mean factor of 18.1 in ωB97M-V, 19.8 in PBE0-D3(BJ) and 86.0 in r²SCAN-D4. As free-energy barriers, in ωB97M-V, 8 differences between them of over 0.2 eV (0.68 on average) were 29% off, and 100% had the right sign. So ωB97M-V missed our pass mark (tenfold, with differences under 50% off and 85% right in sign). No transition metal's rate was checked, nor the slowing at low pressure."], "members": [{"member": "MoOBr", "note": "In ωB97M-V at 300 °C the fastest is MoOBr → MoO + Br, which has only a ceiling. It's for single molecules, with no oligomer counted.", "ωB97M-V": -26.0, "PBE0-D3(BJ)": -26.2, "r²SCAN-D4": -26.7, "ωB97M(2)": -27.4, "CCSD(T)": -26.9}, {"member": "MoOCl", "note": "In ωB97M-V at 300 °C the fastest is MoOCl → MoO + Cl, which has only a ceiling. It's for single molecules, with no oligomer counted.", "ωB97M-V": -32.3, "PBE0-D3(BJ)": -31.7, "r²SCAN-D4": -32.1, "ωB97M(2)": -32.7, "CCSD(T)": -31.9}, {"member": "MoOF", "note": "In ωB97M-V at 300 °C the fastest is MoOF → MoO + F, which has only a ceiling. It's for single molecules, with no oligomer counted.", "ωB97M-V": -43.3, "PBE0-D3(BJ)": -41.9, "r²SCAN-D4": -43.1, "ωB97M(2)": -43.6, "CCSD(T)": -43.2}], "agreement": {"margin": 0.5, "all methods": {"on_each_member's_sign": {"agree": 3, "disagree": 0}, "on_each_pair's_order": {"agree": 3, "disagree": 0}}, "PBE0-D3(BJ) against ωB97M-V": {"on_each_member's_sign": {"agree": 3, "disagree": 0}, "on_each_pair's_order": {"agree": 3, "disagree": 0}, "mean_difference": 0.6, "mean_absolute_difference_as_percent_of_the_mean_size": 2.2, "mean_absolute_difference_in_changes_between_members_as_percent_of_their_mean_size": 9.2}, "r²SCAN-D4 against ωB97M-V": {"on_each_member's_sign": {"agree": 3, "disagree": 0}, "on_each_pair's_order": {"agree": 3, "disagree": 0}, "mean_difference": -0.1, "mean_absolute_difference_as_percent_of_the_mean_size": 1.1, "mean_absolute_difference_in_changes_between_members_as_percent_of_their_mean_size": 5.2}, "ωB97M(2) against ωB97M-V": {"on_each_member's_sign": {"agree": 3, "disagree": 0}, "on_each_pair's_order": {"agree": 3, "disagree": 0}, "mean_difference": -0.7, "mean_absolute_difference_as_percent_of_the_mean_size": 2.1, "mean_absolute_difference_in_changes_between_members_as_percent_of_their_mean_size": 6.4}, "CCSD(T) against ωB97M-V": {"on_each_member's_sign": {"agree": 3, "disagree": 0}, "on_each_pair's_order": {"agree": 3, "disagree": 0}, "mean_difference": -0.133, "mean_absolute_difference_as_percent_of_the_mean_size": 1.4, "mean_absolute_difference_in_changes_between_members_as_percent_of_their_mean_size": 7.5}}}]}